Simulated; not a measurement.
{"formula": "Rb2TcBr4Cl2", "space_group": "I4/mmm", "property": "relaxed structure and formation energy", "method": {"name": "r²SCAN+rVV10", "program": "dft", "known_error": "On compounds with a large volume per atom in our tests, it missed measured formation enthalpies by 0.06 eV per atom and volumes by 1.7% on average. Its competing phases and elements may have used any of our builds. Put on one zero, their energies agreed within 0.13 meV per atom in nine of ten, but about one magnetic run in fifty ended in another state."}, "notes": ["A learned potential took the relaxation's first steps, and DFT finished it. No distortion of lower symmetry was looked for, except any that an order of spins or orbitals brings, so the crystal may be unstable against one.", "The hull is built from a list of measured and predicted phases of these elements, in the same method. Most of those were relaxed by a learned potential and then loosely by DFT, which in a few left the potential's cell as it was.", "In our tests the cohesive energies of 22 transition metals missed by 0.4 eV per atom on average, and a compound carries its elements' errors in proportion.", "The density takes Tc's mass number as 98.", "The formation energy is relative to bcc Rb, hcp Tc, solid Br₂ and Cl₂ molecules.", "Our list of phases has no other structure of this formula, so none was compared.", "Technetium has no stable isotope, so this crystal is radioactive.", "Its gap is called direct or indirect in the zone of the magnetic cell, which is twice as large as the crystal's primitive cell and folds its bands.", "Without a U, the gap in r²SCAN+rVV10 of a compound with moments on an open d shell can be several times too narrow.", "r²SCAN+rVV10 can choose the wrong magnetic order, or give one to a crystal that really has none."], "values": {"formation_energy_eV_per_atom": -1.456, "energy_above_hull_meV_per_atom": 4, "cohesive_energy_eV_per_atom": 3.33, "band_gap_eV": 1.86, "gap_is_direct": true, "least_direct_gap_eV": 1.86, "density_g_per_cm3": 4.08, "volume_Å3_per_atom": 29.83, "magnetic_order": "antiferromagnetic", "kind_of_order_is_decided_in_this_method": true, "net_moment_μB_per_formula_unit": 0.0, "dimensions_of_bonding": 3, "is_polar": false, "nearest_neighbours_Å": {"Tc–Cl": 2.36, "Tc–Br": 2.52, "Rb–Br": 3.61}, "neighbours": {"Rb": "8 Br at 3.61 Å and 4 Cl at 3.64 Å [RbBr₈Cl₄ cuboctahedron]", "Tc": "2 Cl at 2.36 Å and 4 Br at 2.52 Å [TcCl₂Br₄ octahedron]", "Br": "1 Tc at 2.52 Å and 4 Rb at 3.61 Å", "Cl": "1 Tc at 2.36 Å and 4 Rb at 3.64 Å"}, "lowest_mixture_of_other_formulas": [{"formula": "Rb2TcBr6", "space_group": "Fm-3m", "share_of_atoms": 0.667, "formation_energy_eV_per_atom": -1.314, "structure_is_by_analogy": true}, {"formula": "Rb2TcCl6", "space_group": "Fm-3m", "share_of_atoms": 0.333, "formation_energy_eV_per_atom": -1.752, "structure_is_from": "the Materials Project"}], "energy_above_that_mixture_meV_per_atom": 4}, "structure": {"cell": {"a": 7.281, "c": 10.128}, "sites": [["Rb", "4d", 0, 0.5, 0.25], ["Tc", "2a", 0, 0, 0], ["Br", "8h", 0.2447, 0.2447, 0], ["Cl", "4e", 0, 0, 0.2331]], "relaxed_in": "r²SCAN+rVV10", "before_relaxation": {"source": "a calculated one, made by putting other elements into a structure from the Materials Project or the Crystallography Open Database and relaxing it with the learned potential PET-OMat", "space_group": "I4/mmm", "cell": {"a": 7.512, "c": 10.673}, "sites": [["Rb", "4d", 0, 0.5, 0.25], ["Tc", "2a", 0, 0, 0], ["Br", "8h", 0.2385, 0.2385, 0], ["Cl", "4e", 0, 0, 0.2218]]}}, "run_times": {"relaxation_and_ground_state": ["r²SCAN+rVV10 single point, 11 runs: from 5 s (9 atoms, 3×3×3 k-mesh, light settings) to 19 s (18 atoms, 72 k-points, spin-polarised) on 4 vCPUs, summing to 1.9 min.", "r²SCAN+rVV10 relaxation (9 atoms, 75 k-points, spin-polarised, 5 steps): 13 s on 4 vCPUs (AMD EPYC 9R14).", "r²SCAN+rVV10 single point with band energies, 2 runs (18 atoms, 72 k-points, spin-polarised): 34 s (bands at 15 k-points) and 45 s (bands at 43 k-points) on 4 vCPUs.", "Together these used 14 vCPU-minutes."]}}